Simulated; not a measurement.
{"material": "amorphous SiO₂/largely crystalline HfO₂ with an oxide layer of 75% Ta and 25% Li", "family": "dipole layers between amorphous silica and largely crystalline hafnia", "design": {"dopant": "Li", "codopant": "Ta", "share": 75}, "added_cations_1e14_per_cm2": {"Li": 1.81, "Ta": 5.44}, "method": "Learned potentials made this structure. NEP89 quenched the two films, and PET-MAD relaxed them, and then, with every mass set to 25 u, melted the middle of the stack at 5000 K, held it at 3200 K for 4.5 ps, cooled it to 1400 K in 9 ps and then to 100 K, and relaxed it. r²SCAN at 500 eV (PAW, Γ point, dipole correction) then relaxed it for up to 12 steps, towards 0.12 eV/Å. Atoms tagged 0 stayed where the potentials put them, and those tagged 2 moved as one body. The undoped stacks' and crystalline oxides' values were calculated beforehand in the DFT code, with the same PAW files. A threshold shift is the vacuum step of a blank, which is the same stack with a layer of HfO₂, less this stack's.", "check_against_measurements": "This method missed its check: for six elements, differences between mean shifts were 0.32 V off, where 0.25 was allowed and predicting no change gives 0.44. That supports a large change's direction, and not its size. The other quantities are unchecked. No measured shift was compared for Li.", "limits": "There is no silicon channel, gate metal or fixed charge, and the layer was put at the interface by hand. The potentials have no explicit long-range electrostatics. PET-MAD's energies favour large dipoles more than r²SCAN's do, so it probably exaggerates differences between layers. The slab's free faces can set its gap. The melt's height is fixed by an assumed volume for each oxide, which the added thickness mostly repeats.", "note": "This is one small glass. Its step scatters from glass to glass by 0.6 to 1.2 V, depending on the layer, so only the mean of many is a prediction. A state's shares are as the DFT code divides it among the atoms, and another division would give other shares.", "zero_of_the_shifts": "The blank only adds HfO₂ to HfO₂, which should shift nothing, yet its vacuum step lies 0.26 ± 0.05 V from that of the stack with no layer, for an unknown cause. So the zero of these shifts is unsure by about that much, and those from the blank were mostly more negative than the measured ones.", "threshold_shift_of_all_cells_V": {"mean": -0.517, "standard_error": 0.08, "cells": 126, "mean_from_the_stack_with_no_layer": -0.257}, "r2SCAN": {"vacuum_step_hafnia_less_silica_eV": -1.529, "slab_gap_eV": 2.973, "highest_filled_state_shares": {"O": 0.92, "Si": 0.05, "Hf": 0.0, "Ta": 0.0, "Li": 0.02}, "lowest_empty_state_shares": {"O": 0.43, "Si": 0.0, "Hf": 0.12, "Ta": 0.45, "Li": 0.0}, "threshold_shift_V": -0.055, "largest_force_left_eV_per_angstrom": 0.062, "dopants": {"Li": {"effective_coordination_number": 2.23, "oxygen_bond_angstrom": 1.889, "share_of_its_oxygens_on_Si": 0.4, "share_of_its_oxygens_on_Hf": 0.4}, "Ta": {"effective_coordination_number": 4.84, "oxygen_bond_angstrom": 1.924, "share_of_its_oxygens_on_Si": 0.36, "share_of_its_oxygens_on_Hf": 0.44}}, "Si_O_Si_bridges": 43, "oxygens_on_one_Si": 10, "O_O_bonds": 0}, "structure_from_the_learned_potentials": {"cell_angstrom": [10.5, 10.5, 29.0], "elements": "O O Si O O O O Si O O O Si O O O Si O Si Si O O O O O O O Si O Si Si O O O Si O O Si O Si O Si O O O O Si O O Si O Si O O O O Si O O Si O O Si Si O O Si Si O Si Si O O O Hf O Hf O Hf Hf Hf Hf Hf O O O O O Hf O O O O O O O Hf O Hf O Hf O Hf O O Hf O Hf O Hf O O O Hf O O O O Hf O O O O O Hf O Hf Hf O O O Hf O Hf O O O O Hf O Hf O O O O Ta O O O O O Ta O Ta O O Ta Ta O O O O Ta O O O O Li Li", "tags": "011101100111100111110100110110010101000001100110000011000111101100001101111222121222221211121211222122211122121111222122121211211211111122222121111111111111111111111111", "positions_angstrom": [[8.967, 6.445, 8.174], [9.96, 1.346, 12.632], [2.66, 2.947, 11.469], [7.191, 5.196, 12.092], [9.405, 0.626, 8.06], [7.327, 4.636, 14.795], [9.086, 4.896, 10.285], [9.169, 3.607, 6.305], [5.308, 5.463, 5.346], [3.736, 2.105, 14.698], [7.718, 2.78, 12.901], [6.717, 10.093, 11.255], [4.74, 6.944, 9.634], [7.286, 8.563, 7.938], [1.901, 3.538, 7.587], [0.631, 0.7, 11.729], [0.014, 0.664, 10.248], [2.067, 4.372, 8.963], [9.365, 10.372, 9.46], [3.164, 9.304, 9.702], [4.008, 9.13, 7.427], [3.652, 4.697, 9.104], [6.119, 5.39, 7.779], [0.86, 5.498, 8.848], [5.828, 0.923, 11.359], [8.602, 0.885, 14.721], [3.455, 10.267, 8.422], [9.67, 3.289, 14.515], [4.271, 8.295, 10.398], [6.698, 5.622, 6.227], [3.082, 10.198, 5.265], [1.945, 1.578, 11.912], [2.336, 0.606, 7.598], [8.994, 2.09, 13.676], [7.866, 4.524, 5.88], [4.066, 2.631, 10.829], [9.377, 0.523, 6.433], [7.292, 7.122, 5.871], [1.704, 3.716, 5.984], [3.676, 7.601, 5.131], [1.979, 0.696, 6.004], [1.134, 9.698, 11.983], [5.692, 8.97, 10.711], [3.804, 6.419, 7.311], [4.608, 0.813, 8.945], [3.823, 3.633, 14.075], [7.945, 10.407, 10.221], [8.884, 2.026, 5.981], [8.414, 7.812, 8.848], [9.402, 3.874, 7.89], [4.685, 5.792, 8.502], [0.396, 0.261, 5.856], [1.693, 3.624, 10.35], [2.789, 3.82, 12.836], [2.661, 4.949, 5.422], [9.754, 5.168, 8.795], [0.123, 4.007, 5.623], [6.391, 2.766, 9.522], [2.306, 8.77, 12.598], [6.611, 7.853, 14.917], [7.904, 7.232, 10.333], [7.172, 8.71, 6.304], [6.878, 4.145, 13.339], [5.29, 3.88, 13.439], [8.358, 9.813, 5.935], [4.127, 9.036, 5.81], [3.829, 6.07, 5.728], [2.122, 2.226, 5.428], [8.363, 6.002, 11.301], [5.274, 1.831, 10.08], [5.762, 9.239, 5.638], [9.659, 8.799, 9.153], [8.449, 4.865, 17.837], [7.279, 3.218, 18.528], [2.136, 9.433, 18.35], [3.94, 9.41, 22.334], [0.438, 5.529, 23.814], [2.187, 1.574, 23.437], [4.075, 8.582, 18.093], [7.435, 4.166, 22.344], [5.628, 5.985, 19.663], [2.188, 6.826, 23.442], [9.178, 5.577, 21.862], [7.44, 7.974, 23.869], [9.176, 0.326, 21.851], [0.438, 7.972, 23.864], [3.996, 9.669, 20.122], [0.437, 4.163, 22.339], [9.174, 7.458, 18.189], [3.815, 9.946, 16.441], [0.218, 1.419, 16.565], [5.69, 8.296, 22.053], [1.514, 6.812, 17.961], [2.186, 5.576, 21.859], [0.368, 6.991, 20.143], [0.386, 8.419, 18.699], [7.435, 2.721, 23.866], [7.437, 9.412, 22.334], [9.184, 3.05, 22.05], [9.074, 5.875, 19.639], [9.187, 8.296, 22.05], [0.436, 9.411, 22.335], [7.432, 0.279, 23.808], [0.4, 4.425, 19.793], [7.451, 8.587, 18.412], [0.413, 9.709, 20.271], [9.183, 1.576, 23.436], [5.686, 3.05, 22.053], [2.289, 0.478, 19.729], [5.689, 5.578, 21.86], [3.972, 1.721, 20.145], [7.403, 7.016, 19.935], [0.73, 2.949, 18.16], [9.429, 10.129, 18.228], [3.939, 0.276, 23.807], [2.189, 3.047, 22.047], [0.438, 2.72, 23.859], [9.29, 0.771, 19.89], [5.685, 0.327, 21.849], [3.938, 7.971, 23.864], [7.497, 4.462, 20.19], [2.188, 8.297, 22.05], [7.887, 2.645, 16.531], [5.689, 6.825, 23.447], [7.514, 9.7, 20.134], [4.024, 3.137, 18.7], [5.685, 1.572, 23.437], [3.805, 6.976, 19.505], [3.861, 4.486, 20.239], [0.429, 0.279, 23.807], [5.696, 0.579, 19.765], [7.413, 1.734, 19.989], [2.073, 5.785, 19.714], [5.628, 2.0, 18.199], [9.229, 6.188, 15.334], [0.624, 1.692, 19.9], [7.434, 5.53, 23.824], [9.186, 6.827, 23.446], [3.934, 2.719, 23.866], [3.938, 4.163, 22.341], [2.184, 0.324, 21.854], [0.268, 4.279, 16.694], [3.937, 5.529, 23.816], [5.883, 7.323, 17.991], [4.109, 0.252, 14.862], [5.896, 0.099, 14.611], [9.447, 6.461, 12.428], [3.421, 7.974, 11.741], [3.154, 9.724, 13.628], [7.848, 9.773, 16.486], [7.478, 9.353, 14.563], [7.371, 9.61, 12.645], [2.36, 5.806, 16.438], [9.41, 8.72, 14.343], [1.414, 7.63, 13.251], [10.248, 7.132, 14.017], [8.965, 4.444, 15.948], [5.599, 4.522, 18.288], [9.228, 2.249, 18.424], [3.421, 4.61, 15.305], [2.508, 4.484, 18.035], [8.965, 0.998, 16.686], [5.732, 9.784, 18.237], [3.694, 7.098, 16.555], [2.466, 1.898, 18.133], [1.155, 6.431, 15.252], [7.861, 3.219, 10.342], [5.647, 6.703, 16.062]]}, "structure_after_r2SCAN": {"cell_angstrom": [10.5, 10.5, 29.0], "elements": "O O Si O O O O Si O O O Si O O O Si O Si Si O O O O O O O Si O Si Si O O O Si O O Si O Si O Si O O O O Si O O Si O Si O O O O Si O O Si O O Si Si O O Si Si O Si Si O O O Hf O Hf O Hf Hf Hf Hf Hf O O O O O Hf O O O O O O O Hf O Hf O Hf O Hf O O Hf O Hf O Hf O O O Hf O O O O Hf O O O O O Hf O Hf Hf O O O Hf O Hf O O O O Hf O Hf O O O O Ta O O O O O Ta O Ta O O Ta Ta O O O O Ta O O O O Li Li", "tags": "011101100111100111110100110110010101000001100110000011000111101100001101111222121222221211121211222122211122121111222122121211211211111122222121111111111111111111111111", "positions_angstrom": [[8.967, 6.445, 8.174], [10.122, 1.362, 12.575], [2.74, 2.882, 11.404], [7.169, 5.136, 12.066], [9.405, 0.626, 8.06], [7.443, 4.568, 14.758], [9.086, 4.878, 10.276], [9.169, 3.607, 6.305], [5.308, 5.463, 5.346], [3.761, 2.006, 14.683], [7.813, 2.731, 12.873], [6.778, 10.114, 11.221], [4.774, 6.951, 9.622], [7.286, 8.563, 7.938], [1.901, 3.538, 7.587], [0.759, 0.616, 11.701], [0.149, 0.535, 10.22], [2.063, 4.367, 8.963], [9.431, 10.348, 9.446], [3.185, 9.295, 9.702], [4.008, 9.13, 7.427], [3.638, 4.72, 9.111], [6.119, 5.39, 7.779], [0.86, 5.498, 8.848], [5.891, 0.948, 11.32], [8.711, 0.849, 14.659], [3.455, 10.267, 8.422], [9.798, 3.24, 14.468], [4.338, 8.318, 10.374], [6.698, 5.622, 6.227], [3.082, 10.198, 5.265], [2.124, 1.44, 11.768], [2.336, 0.606, 7.598], [9.111, 2.053, 13.614], [7.866, 4.524, 5.88], [4.172, 2.696, 10.772], [9.377, 0.523, 6.433], [7.292, 7.122, 5.871], [1.704, 3.716, 5.984], [3.676, 7.601, 5.131], [1.979, 0.696, 6.004], [1.189, 9.623, 12.094], [5.765, 9.013, 10.615], [3.804, 6.419, 7.311], [4.608, 0.813, 8.945], [3.852, 3.528, 14.053], [8.032, 10.44, 10.23], [8.884, 2.026, 5.981], [8.414, 7.812, 8.848], [9.402, 3.874, 7.89], [4.685, 5.792, 8.502], [0.396, 0.261, 5.856], [1.722, 3.566, 10.331], [2.834, 3.702, 12.802], [2.661, 4.949, 5.422], [9.754, 5.168, 8.795], [0.123, 4.007, 5.623], [6.452, 2.721, 9.399], [2.356, 8.626, 12.623], [6.75, 7.785, 14.868], [7.895, 7.213, 10.325], [7.172, 8.71, 6.304], [6.933, 4.07, 13.314], [5.352, 3.778, 13.488], [8.358, 9.813, 5.935], [4.127, 9.036, 5.81], [3.829, 6.07, 5.728], [2.122, 2.226, 5.428], [8.336, 5.972, 11.292], [5.335, 1.834, 10.024], [5.762, 9.239, 5.638], [9.677, 8.774, 9.13], [8.613, 4.793, 17.783], [7.42, 3.15, 18.475], [2.27, 9.354, 18.335], [4.085, 9.348, 22.284], [0.584, 5.467, 23.764], [2.332, 1.512, 23.387], [4.211, 8.499, 18.082], [7.581, 4.104, 22.294], [5.778, 5.905, 19.612], [2.334, 6.764, 23.392], [9.324, 5.514, 21.812], [7.586, 7.912, 23.819], [9.321, 0.264, 21.801], [0.583, 7.91, 23.815], [4.137, 9.607, 20.079], [0.583, 4.101, 22.289], [9.321, 7.391, 18.154], [3.944, 9.921, 16.503], [0.356, 1.386, 16.486], [5.836, 8.234, 22.003], [1.636, 6.736, 17.966], [2.332, 5.513, 21.809], [0.51, 6.937, 20.13], [0.522, 8.347, 18.675], [7.581, 2.659, 23.817], [7.583, 9.35, 22.284], [9.33, 2.988, 22.0], [9.229, 5.808, 19.593], [9.332, 8.234, 22.0], [0.582, 9.349, 22.286], [7.578, 0.217, 23.758], [0.525, 4.37, 19.725], [7.586, 8.502, 18.377], [0.54, 9.664, 20.224], [9.329, 1.514, 23.386], [5.831, 2.988, 22.003], [2.423, 0.424, 19.674], [5.834, 5.516, 21.81], [4.105, 1.655, 20.087], [7.544, 6.952, 19.884], [0.879, 2.904, 18.067], [9.574, 10.077, 18.157], [4.085, 0.214, 23.757], [2.335, 2.985, 21.998], [0.583, 2.657, 23.81], [9.435, 0.71, 19.83], [5.83, 0.265, 21.799], [4.084, 7.909, 23.814], [7.64, 4.401, 20.137], [2.333, 8.234, 22.0], [8.012, 2.589, 16.481], [5.835, 6.763, 23.397], [7.676, 9.637, 20.086], [4.161, 3.07, 18.646], [5.831, 1.51, 23.387], [3.951, 6.902, 19.489], [4.011, 4.411, 20.19], [0.575, 0.217, 23.757], [5.838, 0.515, 19.717], [7.561, 1.67, 19.931], [2.221, 5.712, 19.675], [5.766, 1.928, 18.157], [9.363, 6.113, 15.255], [0.77, 1.644, 19.818], [7.58, 5.467, 23.774], [9.332, 6.765, 23.396], [4.08, 2.657, 23.816], [4.083, 4.101, 22.291], [2.33, 0.262, 21.804], [0.456, 4.289, 16.597], [4.083, 5.467, 23.766], [6.024, 7.24, 17.943], [4.124, 0.141, 14.875], [5.904, -0.036, 14.563], [9.39, 6.449, 12.426], [3.576, 8.014, 11.767], [3.1, 9.482, 13.812], [7.955, 9.748, 16.432], [7.555, 9.318, 14.515], [7.424, 9.596, 12.604], [2.394, 5.783, 16.379], [9.516, 8.717, 14.291], [1.464, 7.351, 12.995], [10.319, 7.123, 13.949], [9.094, 4.386, 15.881], [5.744, 4.452, 18.235], [9.373, 2.19, 18.36], [3.392, 4.556, 15.224], [2.636, 4.421, 17.995], [9.104, 0.948, 16.626], [5.876, 9.693, 18.22], [3.807, 6.99, 16.568], [2.603, 1.835, 18.069], [1.258, 6.708, 15.301], [7.963, 3.187, 10.103], [5.742, 6.644, 16.026]]}, "run_times": ["melt and quench of 2 cells with the learned potential PET-MAD, 64 runs (168 atoms): 2,199 to 11,601 s each on 4 vCPUs (AMD EPYC, Intel Xeon).", "r²SCAN relaxation, 127 runs (168 atoms): 124 to 690 s each on 16 vCPUs (AMD EPYC, Intel Xeon).", "HSE06 single point, 4 runs (168 atoms): 436 to 1,161 s each on 16 vCPUs (AMD EPYC, Intel Xeon)."]}